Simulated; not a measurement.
{"formula": "La3Fe4CmO12", "space_group": "Pm", "property": "refractive index and optical absorption", "method": {"name": "r²SCAN+U by independent particles, moved to HSE06's gap, without excitons, local fields, phonons or spin–orbit coupling", "program": "dft", "known_error": "We have no test on magnets, and in our tests on 54 other crystals with direct gaps over 1.2 eV, it missed the refractive index measured below the gap by 3% on average."}, "notes": ["Spin–orbit coupling, which is left out, narrows the band gap by an estimated 0.26 eV, and may move the onsets by as much.", "The onsets share the error of HSE06's gap. We have no test on such magnets, and in our tests on four magnetic dioxides of actinides HSE06 missed the measured gap by 0.3 eV on average.", "Coordinates of k are in the reciprocal axes of the conventional cell.", "The remaining notes are on the crystal's structure and ground state.", "Nearly all the compounds of Cm from which the hull is built are copies of like elements' compounds, so a missing competing phase is likelier than usual.", "In our tests on oxides, the gap in r²SCAN with a U missed measured ones by 0.5 eV on average, and was about as often too wide as too narrow.", "With spin–orbit coupling a gap in r²SCAN+U is usually too narrow, so it needn't be nearer the real one than the gap without.", "r²SCAN+U can choose the wrong magnetic order, or give one to a crystal that really has none."], "caution": "The crystal's structure or ground state is in some doubt; see the notes after the results.", "values": {"refractive_index_at_long_wavelengths": 2.25, "electronic_permittivity": 5.07, "refractive_index_at_589_nm": 2.34, "refractive_index_at_589_nm_by_polarisation": {"along b": 2.32, "at 12° from c": 2.34, "at 12° from a": 2.35}, "birefringence_at_long_wavelengths": 0.026, "birefringence_at_589_nm": 0.028, "abbe_number": 19, "onset_of_direct_absorption_at_1_per_μm_eV": 3.73, "onset_above_band_gap_eV": 0.1, "onset_of_direct_absorption_at_10_per_μm_eV": 3.93, "direct_absorption_at_589_nm_per_μm": 0, "efficiency_of_an_ideal_solar_cell_0.5_μm_thick_by_direct_absorption_percent": 0.5}, "structure": {"cell": {"a": 5.525, "b": 7.847, "c": 5.599, "beta": 90.15}, "sites": [["La", "1a", 0, 0, 0], ["La", "1a", 0.4838, 0, 0.4963], ["La", "1b", 0.5005, 0.5, 0.5723], ["Fe", "2c", 0.4914, 0.252, 0.0339], ["Fe", "2c", 0.9937, 0.2514, 0.5367], ["Cm", "1b", 0.9804, 0.5, 0.0827], ["O", "1a", 0.5691, 0, 0.0494], ["O", "1a", 0.915, 0, 0.554], ["O", "1b", 0.0704, 0.5, 0.5075], ["O", "1b", 0.4001, 0.5, 0.0167], ["O", "2c", 0.2064, 0.2087, 0.2474], ["O", "2c", 0.283, 0.2091, 0.7444], ["O", "2c", 0.7088, 0.2936, 0.3189], ["O", "2c", 0.7841, 0.2977, 0.8262]], "relaxed_in": "r²SCAN+U (U = 2.5 eV on Fe)", "starting_structure": "a guess, made by putting other elements into another crystal's structure, with its cell estimated from like compounds, by learned potentials and a fit to DFT's volumes"}, "ground_state": {"method": "r²SCAN+U", "program": "dft", "energy_above_hull_meV_per_atom": 3, "magnetic_order": "ferrimagnetic", "kind_of_order_is_decided_in_this_method": false}, "notes_on_the_results": {"notes": ["Every transition is moved up by 0.98 eV, which makes the least direct gap 3.63 eV, as in HSE06. That is also its band gap.", "The transition across r²SCAN+U's least direct gap, at the zone-boundary point k = (0.5, 0.5, 0), is weak: its Kane energy 2|p|²/m is 0.11 eV, as a mean over polarisations. The first transition at that point whose mean Kane energy is 1 eV or more lies 1.20 eV higher.", "Some polarisation reaches 1 per μm at 3.69 eV, and at 3.79 eV all of them do, a spread of 0.09 eV. The first polarisation lies at 30° from c and the last at 7° from a, 82° apart.", "Up to 11 eV, the mean ε₂, smoothed by 0.1 eV, has peaks of 2.7 at 4.2 eV, 7.7 at 5.1 eV and 5.7 at 10.1 eV.", "In a magnet one shift for all transitions is crude, and those within an ion's own shell, which colour many such crystals, are missing. Its magnetic order, with its orbitals, has less symmetry than the given structure, and so adds to any difference between polarisations. Domains, or warmth, would average that part out. If p, d or f levels of Cm form a band edge, spin–orbit coupling mixes them, which can brighten a weak or forbidden transition, though not one that parity forbids, and can shrink the spread between polarisations. r²SCAN+U misplaces the f levels of La and Cm, so the transitions from or to them are unreliable.", "The remaining notes are on the crystal's structure and ground state.", "The magnetic order is undecided, since most of the net moment is that of Cm spins, alone or in chains or layers, on which the other spins' couplings largely cancel, and no order was obtained that differs only in that these alternate."]}, "run_times": {"this_property": ["HSE06 single point with band energies (20 atoms, 36 k-points, bands at 8 k-points, spin-polarised): 15 min on 16 vCPUs (Intel Xeon).", "r²SCAN+U single point with independent-particle optics, 2 runs (20 atoms, 150 k-points, spin-polarised): 4.4 min (1 k-point for the optics, 99 empty bands) and 55 min (123 empty bands, k·p interpolation between the k-points) on 16 vCPUs (Intel Xeon).", "Together these used 20 vCPU-hours."]}}